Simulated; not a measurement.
{"formula": "Cr2MoF8", "space_group": "C2/m", "property": "band gap", "method": {"name": "HSE06, without phonons or spin–orbit coupling", "program": "dft", "known_error": "In our tests HSE06 and r²SCAN disagreed on which magnets are half-metals, as on Co₂MnSi and Co₂FeSi, and we have no test of one spin's gap against measurement."}, "notes": ["HSE06 exaggerates a metal's splitting of the spins, and can make a half-metal of one that really has no such gap, or no moments.", "The calculation keeps the crystal's symmetry, so it could miss a gap that needs orbitals or charges to order, or atoms to pair.", "Spin–orbit coupling, which is left out, can open a gap in a partly filled 4d or 5d shell.", "An atomic sphere holds only a third to three quarters of a 4d or 5d ion's spin.", "The remaining notes are on the crystal's structure and ground state.", "r²SCAN+U can choose the wrong magnetic order, or give one to a crystal that really has none."], "caution": "The crystal's structure or ground state is in some doubt; see the notes after the results.", "structure": {"cell": {"a": 9.455, "b": 6.866, "c": 4.289, "beta": 91.69}, "sites": [["Cr", "4i", 0.3804, 0, 0.7473], ["Mo", "2a", 0, 0, 0], ["F", "4i", 0.1783, 0, 0.7389], ["F", "4i", 0.4091, 0, 0.2487], ["F", "8j", 0.1079, 0.2192, 0.2389]], "relaxed_in": "r²SCAN+U (U = 1 eV on Cr and 2.7 eV on Mo)", "starting_structure": "a calculated one from the Alexandria database"}, "values": {"band_gap_eV": 0.0, "gap_of_one_spin_eV": 4.63, "sizes_of_the_largest_moments_within_atomic_spheres_μB": {"Cr": 2.77, "Mo": 1.73}}, "ground_state": {"method": "r²SCAN+U", "program": "dft", "energy_above_hull_meV_per_atom": 96, "band_gap_eV": 0.0, "magnetic_order": "ferrimagnetic"}, "notes_on_the_results": {"notes": ["It is a half-metal in HSE06: the minority spin has a gap of 4.63 eV, with the Fermi level about 1.5 eV above the gap's lower edge.", "In r²SCAN+U it is a half-metal too.", "The remaining notes are on the crystal's structure and ground state.", "The lowest calculated mixture of competing phases rests on the fitted energy of Mo, with which that metal's compounds are usually off by 0.1 eV for each of its atoms, and seldom by over 0.3. Alloys and other metal-rich compounds of Mo are left out in r²SCAN+U, and one of them might lower the mixture.", "The ground state's Fermi level lies about 0.8 eV above a gap of about 1.2 eV, with 1 electron between them for every 11 atoms, and about 0.6 eV below a gap of about 0.7 eV, with 1 hole between them for every 11 atoms.", "The crystal comes out as a metal with its U, which suits insulators: a U favours moments, and an order of charges or orbitals that would open a gap can be missed."]}, "run_times": {"this_property": ["HSE06 single point with band energies, 2 runs (11 atoms, 128 k-points, bands at 7 k-points, spin-polarised): 4.5 to 5.0 min each on 16 vCPUs (AMD EPYC).", "PBEsol+U single point, 2 runs (11 atoms, 30 k-points, spin-polarised): 8 to 9 s each on 4 vCPUs (AMD EPYC).", "PBEsol+U search for the lowest filling of the orbitals (11 atoms, 30 k-points, spin-polarised, light settings): 11 s on 4 vCPUs (AMD EPYC).", "Together these used 2.6 vCPU-hours."]}}